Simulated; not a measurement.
{"formula": "SbAsSe3", "space_group": "P2_1/m", "property": "Seebeck coefficient against doping and temperature", "of": {"carriers": "electrons"}, "method": {"name": "Boltzmann equation at a constant relaxation time, on r²SCAN's bands with spin–orbit coupling and without rVV10", "program": "The DFT code and BoltzTraP2 26.3.1", "known_error": "In our tests on 18 doped crystals with gaps under 1 eV in r²SCAN, it missed 76 measured coefficients by 24 μV/K in the median, and nine in ten by under 100. Our checks add no k-points between the lines that a note describes, so a value can occasionally be off by several times what they show, above all where many bands cross near an edge, as in a supercell."}, "notes": ["The undoped values hang on the gap, and the coefficient above all on the assumption that electrons and holes have the same relaxation time. At 300 K they hold only for a perfect crystal, since a real one's defects can outnumber so few carriers.", "Each mass is that of one parabolic band with as many electrons and the same conductivity or Seebeck coefficient. Those are of the electrons alone, and count the undoped crystal's own among them.", "The values without an axis are for grains of all orientations side by side. In so low a symmetry the axes are the conductivity's principal ones, which are found anew at each doping and temperature.", "While one sign of carrier conducts, the coefficient depends on how the relaxation time changes with energy, and not on its length. The second set of values has scattering in proportion to the density of states, which in doped crystals missed measurements by more, nearly always falling short, and sometimes had the wrong sign.", "Doping only moves the Fermi level in the static crystal's bands, which is crude at 10²¹ per cm³. Phonon drag and polarons are left out, and whether the crystal can be so doped or so heated isn't calculated."], "caution": "Some of these results are doubtful; see the notes after them.", "structure": {"cell": {"a": 6.014, "b": 3.999, "c": 10.818, "beta": 87.35}, "sites": [["Sb", "2e", 0.2708, 0.25, 0.4328], ["As", "2e", 1.0042, 0.25, 0.8567], ["Se", "2e", 0.625, 0.25, 0.7427], ["Se", "2e", 0.764, 0.25, 1.0446], ["Se", "2e", 0.8611, 0.25, 0.3755]], "relaxed_in": "r²SCAN+rVV10", "starting_structure": "a calculated one from the Alexandria database"}, "values": {"net_doping_per_cm3": [1e+18, 1e+19, 1e+20, 1e+21], "seebeck_coefficient_microvolt_per_K": {"300 K": [-370, -194, -115, -63], "600 K": [-113, -295, -216, -104], "900 K": [-51, -100, -246, -132]}, "seebeck_coefficient_with_scattering_by_density_of_states_microvolt_per_K": {"300 K": [-305, -120, 27, -19], "600 K": [-260, -210, -54, -23], "900 K": [-161, -164, -117, -44]}, "seebeck_coefficient_by_axis_microvolt_per_K": {"best conducting": {"300 K": [-374, -197, -115, -54], "600 K": [-139, -316, -204, -98], "900 K": [-44, -109, -246, -131]}, "second": {"300 K": [-365, -187, -113, -74], "600 K": [-61, -296, -222, -118], "900 K": [-5, -61, -250, -147]}, "third": {"300 K": [-366, -190, -119, -73], "600 K": [-109, -236, -250, -102], "900 K": [-121, -124, -243, -119]}}, "conductivity_over_relaxation_time_1e18_per_ohm_m_s": {"300 K": [0.086, 0.82, 5.5, 32], "600 K": [0.34, 0.63, 4.4, 30], "900 K": [1.7, 1.8, 3.9, 27]}, "conductivity_over_relaxation_time_by_axis_1e18_per_ohm_m_s": {"best conducting": {"300 K": [0.15, 1.5, 10, 53], "600 K": [0.54, 1.1, 7.8, 48], "900 K": [2.7, 2.8, 6.4, 43]}, "second": {"300 K": [0.062, 0.58, 3.7, 23], "600 K": [0.24, 0.43, 3.0, 22], "900 K": [1.3, 1.4, 2.8, 21]}, "third": {"300 K": [0.043, 0.41, 2.6, 21], "600 K": [0.23, 0.37, 2.4, 20], "900 K": [1.2, 1.3, 2.6, 18]}}, "undoped_seebeck_coefficient_microvolt_per_K": {"300 K": -140, "600 K": -63, "900 K": -45}, "undoped_seebeck_coefficient_with_scattering_by_density_of_states_microvolt_per_K": {"300 K": -544, "600 K": -261, "900 K": -160}, "undoped_seebeck_coefficient_by_axis_microvolt_per_K": {"best conducting": {"300 K": -139, "600 K": -63, "900 K": -36}, "second": {"300 K": -26, "600 K": -69, "900 K": 2}, "third": {"300 K": -279, "600 K": -57, "900 K": -121}}, "undoped_conductivity_over_relaxation_time_1e18_per_ohm_m_s": {"300 K": 0.0048, "600 K": 0.32, "900 K": 1.7}, "undoped_conductivity_over_relaxation_time_by_axis_1e18_per_ohm_m_s": {"best conducting": {"300 K": 0.0078, "600 K": 0.52, "900 K": 2.7}, "second": {"300 K": 0.0036, "600 K": 0.24, "900 K": 1.3}, "third": {"300 K": 0.003, "600 K": 0.22, "900 K": 1.2}}, "undoped_carriers_of_each_sign_per_cm3": {"300 K": 3.7e+16, "600 K": 3.7e+18, "900 K": 2.7e+19}, "fermi_level_above_the_conduction_band_bottom_eV": {"300 K": [-0.04, 0.03, 0.13, 0.28], "600 K": [-0.1, -0.05, 0.08, 0.26], "900 K": [-0.1, -0.09, 0.01, 0.24]}, "conductivity_mass_in_electron_masses": {"300 K": [0.33, 0.34, 0.51, 0.88], "600 K": [0.52, 0.53, 0.64, 0.95], "900 K": [0.75, 0.75, 0.79, 1.0]}, "seebeck_mass_in_electron_masses": {"300 K": [0.39, 0.42, 0.92, 2.1], "600 K": [0.85, 0.88, 1.2, 1.9], "900 K": [1.3, 1.3, 1.4, 1.7]}, "highest_power_factor_over_relaxation_time_1e10_W_per_m_K2_s": {"300 K": 13, "600 K": 33, "900 K": 49}, "doping_at_that_power_factor_per_cm3": {"300 K": 8e+20, "600 K": 7e+20, "900 K": 7e+20}, "seebeck_coefficient_at_that_power_factor_microvolt_per_K": {"300 K": -70, "600 K": -124, "900 K": -152}, "with_a_coefficient_of_at_least_100_microvolt_per_K": {"highest_power_factor_over_relaxation_time_1e10_W_per_m_K2_s": {"300 K": 9.7}, "doping_at_that_power_factor_per_cm3": {"300 K": 2e+20}, "seebeck_coefficient_at_that_power_factor_microvolt_per_K": {"300 K": -100}}, "gap_of_these_bands_eV": 0.33}, "ground_state": {"method": "r²SCAN+rVV10", "program": "dft", "energy_above_hull_meV_per_atom": 102, "magnetic_order": "none"}, "notes_on_the_results": {"notes": ["The undoped crystal's own electrons and holes change the coefficient by 10 μV/K or more up to 10¹⁹ per cm³ at 600 K and up to 10²⁰ at 900 K, and the second set's often at heavier doping and lower temperature too. Those values hang on the gap, and on giving electrons and holes the same relaxation time. r²SCAN usually makes a gap too narrow. HSE06 gives these bands a gap of 0.54 eV.", "The bands have a gap of 0.33 eV, against a gap of 0.36 eV without spin–orbit coupling.", "Within 0.3 eV of their bottom, the conduction bands have minima at the zone-boundary point k = (0.5, 0, 0) (one valley), at a point near k = (0.48, 0.13, 0.39) (4 valleys, 0.14 eV higher) and at a point near k = (0, 0.22, 0) (2 valleys, 0.22 eV higher). Here k is in the reciprocal axes of the conventional cell. Valleys with a barrier of under 15 meV between them count as one. Where two bands cross, the interpolation can make the crossing look like a valley.", "The sums count the calculated bands' states within 1.2 eV of the band edges, with BoltzTraP2's limit on the Fermi function's argument (fd._FD_XMAX) set to 60. For the second set, our script finds the mean squared velocity at each energy in bins of 0.005 meV, on up to eight randomly shifted k-meshes.", "BoltzTraP2 interpolated the bands from 1,218 k-points that symmetry leaves distinct, and misses further points near the edges by about 1 meV. The crystal's lattice planes lie up to 10.8 Å apart, so each k-point near a band edge was put on a line of 12 across the zone, at right angles to those planes. As a check, the sums were repeated with lines of half as many, and with a Fourier series that is smoother from one line to the next, each time with other random shifts. That changes the given tables of Seebeck coefficients and conductivities by 2% or less, with a coefficient's size taken as at least 86 μV/K and at most 500.", "The highest power factor is sought among the dopings of 10¹⁷ to 10²¹ per cm³ that give the coefficient the carriers' own sign, and leave the Fermi level within 0.5 eV of the gap. At 300 K its coefficient is under 100 μV/K in size, so the carriers' own conduction of heat would leave a poor thermoelectric.", "The remaining notes are on the crystal's structure and ground state.", "The crystal's relaxation moved far from the starting structure.", "Another structure of this formula, one from Alexandria in space group Pnma, lies 88 meV per atom below the crystal.", "In r²SCAN+rVV10, a gap as narrow as this crystal's is often half the real one, or less."]}, "run_times": {"this_property": ["r²SCAN single point, 2 runs (10 atoms): 12 s (40 k-points) and 17 s (144 k-points) on 4 vCPUs (AMD EPYC).", "r²SCAN single point with band energies (10 atoms, 100 k-points, bands at 155 k-points): 12 s on 16 vCPUs (AMD EPYC).", "r²SCAN single point with band energies, 2 runs (10 atoms, 100 k-points): 15 s (bands at 15 k-points) and 20 s (bands at 45 k-points) on 4 vCPUs (AMD EPYC).", "r²SCAN+SOC single point with band energies, 4 runs (10 atoms, 80 k-points): from 17 s (bands at 45 k-points) to 66 s (bands at 229 k-points) on 16 vCPUs, summing to 2.8 min.", "r²SCAN+SOC single point with band energies, 3 runs (10 atoms, 80 k-points): from 75 s (bands at 240 k-points) to 2.5 min (bands at 239 k-points) on 16 vCPUs (Intel Xeon), summing to 5.7 min.", "BoltzTraP2, band interpolation and Boltzmann transport, 3 runs (10 atoms, 8 bands): from 17 s (1,218 irreducible k-points) to 19 s (1,029 irreducible k-points) on 4 vCPUs (Intel Xeon), summing to 54 s.", "BoltzTraP2, band interpolation and search for valleys (10 atoms, 8 bands, 505 irreducible k-points): 3 s on 4 vCPUs (Intel Xeon).", "Together these used 2.4 vCPU-hours."]}}